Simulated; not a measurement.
{"formula": "GeS2", "space_group": "Fdd2", "property": "point defect", "of": {"defect": "Al on Ge's site", "site": ["Ge", "8a", 0, 0, 0]}, "method": {"name": "r²SCAN+rVV10 supercell at one k-point, searched from several starting structures in PBEsol, corrected for its size, and set against HSE06's band edges", "program": "VASP 6.6.1, with our DFT code for the band edges and the permittivity, and pydefect 0.10.1 for the correction", "known_error": "Twenty-four acceptors' levels were 0.26 eV from measured ones on average, and mostly too deep, and localised holes were up to 0.8 eV too deep; formation energies were 0.5 eV off for Schottky and Frenkel pairs, nearly all in halides, and a like calculation of neutral oxygen vacancies was 0.8 eV off."}, "notes": ["Charges from +1 to −1 were calculated, in a supercell of 54 atoms whose images lie 11.8 Å apart. There, at one mean-value k-point, away from Γ, VASP relaxed 13 defect structures with PBEsol, and then, with r²SCAN+rVV10, the best at each charge that the defect held. A relaxation stops, often at its first step in the second functional, once it is predicted to gain under 4 meV more in the first or 8 meV in the second, and that gain is counted. One that runs out of steps may have up to 50 meV left. The size correction (after Kumagai and Oba) uses a static permittivity of 5.3 to 8.5 by axis. Of two sites it is on the one that is lowest at a charge of −1, by 0.01 eV in PBEsol. Its other charges were started only there, and on another site its levels may differ.", "This Al has no valence electron left to give once the defect's charge is −1, so at +1 the further holes are on the host's atoms. Only the nearest neighbours are listed, so longer bonds may be left out. HSE06 often makes so wide a gap too narrow, by a few tenths of an eV or, in the widest, by over 2 eV, so levels may lie further from one edge or both than is given, and one just inside the true gap may be missed. The edges' error also passes into the formation energies of charged states, and of those with a shallow or localised carrier.", "The remaining notes are on the crystal's structure and ground state.", "The gap in r²SCAN+rVV10 is typically 20 to 30% too narrow, by our tests."], "caution": "Some of these results are doubtful; see the notes after them.", "values": {"host_band_gap_eV": 3.53, "stable_charges": [1, 0, -1], "transition_levels": [{"charges": "+1/0", "above_valence_band_eV": null, "below_conduction_band_eV": null}, {"charges": "0/-1", "above_valence_band_eV": 1.09, "below_conduction_band_eV": 2.44, "kind": "hole localised at the defect"}], "formation_energy_with_fermi_level_at_valence_band_top_eV": {"+1": 1.01, "0": 1.07, "-1": 2.16}, "formation_energy_with_fermi_level_in_mid_gap_eV": 0.39, "growth_for_these_energies": {"favours_the_defect": "most", "chemical_potentials_from_elements_at_0_K_eV": {"Al": -3.15, "Ge": -1.18}, "in_equilibrium_with": ["elemental S", "solid Al₂S₃ from the Materials Project"]}, "unpaired_electrons": {"+1": 0, "0": 1, "-1": 0}, "capture_of_a_carrier": {"charge_before": 0, "captures": "electron", "zero_phonon_line_eV": 2.44, "relaxation_energy_eV": 0.76, "mean_phonon_energy_meV": 31, "huang_rhys_factor": 24.8, "classical_barrier_to_nonradiative_capture_eV": 0.92, "emission_peak_if_radiative_eV": 1.67, "emission_width_at_300_K_eV": 0.49}}, "structure": {"cell": {"a": 11.762, "b": 22.524, "c": 6.885}, "sites": [["Ge", "8a", 0, 0, 0], ["Ge", "16b", 0.1243, 0.1124, 0.2664], ["S", "16b", 0.0497, 0.4258, 0.3032], ["S", "16b", 0.0595, 0.3716, 0.8175], ["S", "16b", 0.0908, 0.2712, 0.4115]], "relaxed_in": "r²SCAN+rVV10", "starting_structure": "a calculated one from the Materials Project"}, "ground_state": {"method": "r²SCAN+rVV10", "program": "our DFT code", "energy_above_hull_meV_per_atom": 6, "magnetic_order": "none"}, "notes_on_the_results": {"notes": ["Aligned by the mean electrostatic potential, HSE06's valence-band top lies 0.46 eV below r²SCAN+rVV10's, and its conduction-band bottom 0.31 eV above r²SCAN+rVV10's, whose gap is 2.75 eV with the supercell's settings. Unless it is said below, a deep level stays put while those edges move, so its depth changes by that edge's shift.", "The level (+1/0) isn't settled, since if the localised hole comes out too deep, it comes out too near the valence band. The crossing (+1/−1) doesn't depend on that, and lies 0.57 eV above the valence-band top. At the level (0/−1) the hole is localised on a pair of S that were 3.73 Å apart. Its energy is taken from the orbital that it empties, in the distorted cell with that orbital filled, since r²SCAN would spread it out, and moves with the valence-band top from r²SCAN to HSE06.", "At a charge of −1, it has 4 S at 2.25 Å, where Ge had 4 S at 2.23 Å. At a charge of +1, it has 4 S at 2.17 to 2.32 Å, where Ge had 4 S at 2.23 Å, and 2 S atoms have moved 1.1 Å off their sites, and two S have formed a bond of 2.15 Å. At a charge of 0 the defect has the localised hole. It is shared by two S, which close from 3.73 to 3.16 Å and hold 49% and 35% of its orbital.", "At a charge of 0 the defect can capture an electron from the conduction-band bottom, which frees 2.44 eV. The atoms then move, by 4.4 amu^½ Å in mass-weighted distance, and give 0.76 eV to phonons, so the emission peaks at 1.67 eV. Of that relaxation, 0.12 eV is the correction for the cell's size, mostly for the ions' polarisation beyond it. The motion and its forces are only those within the cell. By the forces that set off that motion, the phonons' mean energy is 31 meV, and so the Huang–Rhys factor is 25. That makes the band 0.36 eV wide at half its height in the cold, and 0.49 eV at 300 K. The two states' parabolas cross 0.92 eV up, which is the classical barrier to capture without light. Any error in HSE06's gap passes into these energies. Stiff modes rule the phonons' mean energy, so the Huang–Rhys factor is a lower bound. The electron is taken from its band's edge, though by this method it first traps itself in this crystal, by 0.39 eV, which would lower the zero-phonon line by as much. In our tests in GaN, this method's emission peaks were 0.15 to 0.9 eV too low.", "By this method a hole also traps itself in the perfect crystal, by 0.17 eV, so no more than the rest of its depth binds it to the defect.", "These numbers aren't settled, and are only for information. Counted from the valence-band top, the runs put the level (+1/0) at 0.06 eV.", "With the Fermi level less than 1.37 eV below the conduction-band bottom its energy is below zero, so it would form until it had pushed the Fermi level back.", "The remaining notes are on the crystal's structure and ground state.", "The crystal's relaxation began in space group Pc with 36 atoms in the primitive cell, and ended within 0.03 Å of the higher symmetry of space group Fdd2.", "The crystal lies 6 meV per atom above another structure of this formula, a measured one (COD 1528803) in space group I-42d."]}, "run_times": {"this_property": ["Our DFT code, r²SCAN single point, 2 runs (18 atoms): 14 s (20 k-points) and 30 s (96 k-points) on 4 vCPUs (AMD EPYC).", "Our DFT code, r²SCAN single point with band energies, 2 runs (18 atoms, 20 k-points): 13 s (bands at 37 k-points) and 17 s (bands at 55 k-points) on 16 vCPUs (AMD EPYC).", "Our DFT code, r²SCAN single point with band energies (18 atoms, 20 k-points, bands at 20 k-points): 24 s on 4 vCPUs (AMD EPYC).", "Our DFT code, HSE06 single point with band energies (18 atoms, 20 k-points, bands at 6 k-points): 32 min on 16 vCPUs (AMD EPYC).", "Our DFT code, r²SCAN single point with band energies (18 atoms, 63 k-points, bands at 4 k-points): 20 s on 4 vCPUs (AMD EPYC).", "Our DFT code, r²SCAN DFPT Γ-point phonons, permittivity and Born charges with their ground state (18 atoms, 32 k-points, further k-points of its own for the field's response): 71 s on 16 vCPUs (AMD EPYC).", "pydefect, finite-size charge corrections, 20 runs: 2 to 3 s each on 4 vCPUs, summing to 42 s.", "Its runs, timed or not, include those on the perfect crystal, and any on an element, but not those behind its hull of competing phases."]}}